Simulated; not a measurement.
{"formula": "CsDyCdSe3", "space_group": "Cmcm", "property": "relaxed structure and ground state", "method": {"name": "r²SCAN+D4", "program": "our DFT code", "in_general": "The crystal is relaxed with density functional theory in our DFT code, a plane-wave PAW code, using r²SCAN+D4, with spin. That is r²SCAN, a meta-GGA functional, with the D4 correction for dispersion forces. DFT starts from a learned potential's guess (PET-MAD or PET-OMat) where that lies near the starting structure, and from the starting structure too where the guess goes far. A few collinear magnetic orders are tried wherever a moment survives, and the relaxation keeps the starting symmetry unless such an order lowers it. All this is at 0 K, for perfectly ordered crystals, without zero-point energy, spin–orbit coupling or a Hubbard U. D4 adds an attraction between pairs of atoms, whose strength goes by their elements, their numbers of neighbours and their estimated charges, and a term for triples. For many elements the pairs' strength can change abruptly with the number of neighbours, which put steps of up to 40 meV per atom in the energies of their measured crystals as we scaled the cells. Such steps turned up with Be, Na, Mg, K, Ca, Cr, Mn, Fe, Co, Ni, Rb, Sr, Tc, Ru, Pd, In, Sn, Cs, Ba, Eu, Re, Os, Tl and Pb, though seldom with some of them. Smaller ones, of up to about 7 meV per atom, also turned up with some of the other elements, most often Mo and W.", "caveats": ["Holding 4f in the core leaves false steps in formation energy. Beyond La's own error against measurement, our sesquioxides in plain r²SCAN are bound too weakly by 0.4 eV for each Pr, 0.25 for Nd and 0.1 for Sm, and too strongly by up to 0.1 for Tb to Er and 0.2 for Tm.", "The steps are smaller in alloys. The energy above competing phases mostly cancels these steps. A frozen 4f shell overstates the lanthanides' contraction. In our r²SCAN tests against measured cells, insulators' volumes were typically 2% too large with Pr or Nd and 1 to 2% too small with Dy to Tm, against 0.5% too large with Y, La or Lu.", "Our PAW files hold the 4f electrons of Dy in the core, as those of a trivalent ion, so its 4f moments and levels are left out unless a method treats that shell by name."]}, "notes": ["Dy is calculated as trivalent, with its 4f electrons held in the core, so their moment and levels are left out. Its PAW file is pslibrary's, regenerated by Quantum ESPRESSO 7.5's atomic code with an added f projector that was set by agreement with VASP.", "Holding 4f in the core leaves false steps in formation energy. Beyond La's own error against measurement, our sesquioxides in plain r²SCAN are bound too weakly by 0.4 eV for each Pr, 0.25 for Nd and 0.1 for Sm, and too strongly by up to 0.1 for Tb to Er and 0.2 for Tm. Gd's and Lu's, with 4f in the valence, are 0.15 and 0.2 too weak on that scale. The steps are smaller in alloys. The energy above competing phases mostly cancels these steps. A frozen 4f shell overstates the lanthanides' contraction. In our r²SCAN tests against measured cells, insulators' volumes were typically 2% too large with Pr or Nd and 1 to 2% too small with Dy to Tm, against 0.5% too large with Y, La or Lu.", "The dispersion term of r²SCAN+D4 can change abruptly with an atom's number of neighbours. As we scaled measured crystals' cells, this put steps of up to 5 meV per atom in the energies of some with Cs. We didn't check this crystal or its elements' references for such a step. One could make its cell and energy wrong."], "structure": {"cell": {"a": 4.25, "b": 15.984, "c": 11.098}, "sites": [["Cs", "4c", 0, 0.257, 0.25], ["Dy", "4a", 0, 0, 0], ["Cd", "4c", 0, 0.5424, 0.25], ["Se", "4c", 0, 0.9411, 0.25], ["Se", "8f", 0, 0.3806, 0.5444]], "relaxed_in": "r²SCAN+D4", "starting_structure": "a measured one from the Crystallography Open Database", "before_relaxation": {"space_group": "Cmcm", "cell": {"a": 4.242, "b": 15.827, "c": 11.083}, "sites": [["Cs", "4c", 0, 0.2574, 0.25], ["Dy", "4a", 0, 0, 0], ["Cd", "4c", 0, 0.5417, 0.25], ["Se", "4c", 0, 0.9402, 0.25], ["Se", "8f", 0, 0.3798, 0.5453]]}}, "values": {"volume_Å3_per_atom": 31.41, "density_g_per_cm3": 5.68, "formation_energy_eV_per_atom": -1.601, "band_gap_eV": 2.69, "least_direct_gap_eV": 2.69, "magnetic_order_without_4f_moments": "none"}, "measured": ["Measured at 153 K: a = 4.242 Å, b = 15.827 Å and c = 11.083 Å (Mitchell et al., Inorganic Chemistry, 2003; COD 4313794). The relaxed volume is 1.3% larger. In the measured cell, the relaxed fractional coordinates put every atom within 0.02 Å of its measured place."], "notes_on_the_results": {"notes": ["Relaxed CsDyCdSe₃: space group Cmcm, 12 atoms in the primitive cell, 31.41 Å³ per atom, 5.68 g/cm³", "Neighbours: Cs has 8 Se (2 at 3.63 and 6 at 3.82 Å). Dy has 6 Se (4 at 2.90 and 2 at 2.93 Å) [DySe₆ octahedron, angles 86 to 94°]. Cd has 4 Se (2 at 2.59 and 2 at 2.67 Å) [CdSe₄ tetrahedron, angles 105 to 123°]. Se1 has 2 Cd at 2.67 Å, 2 Dy at 2.93 Å and 2 Cs at 3.63 Å. Se2 has 1 Cd at 2.59 Å, 2 Dy at 2.90 Å and 3 Cs at 3.82 Å. The shortest Dy–Cd distance is 3.56 Å.", "Formation energy: −1.601 eV per atom, from bcc Cs (space group Im-3m), hcp Dy (space group P6_3/mmc, with weak ferromagnetic 5d moments in r²SCAN+D4), hcp Cd (space group P6_3/mmc) and trigonal Se (space group P3_121).", "Magnetism: no moments survive from a start with parallel spins. Dy's 4f moment is left out, since its 4f electrons are held in the core.", "Band gap (r²SCAN+D4): 2.69 eV, direct, at Γ."]}, "run_times": {"this_calculation": ["Our DFT code, r²SCAN+D4 single point, 2 runs (12 atoms): 20 s (120 k-points) and 25 s (24 k-points, spin-polarised) on 4 vCPUs (AMD EPYC).", "Our DFT code, r²SCAN+D4 relaxation (12 atoms, 24 k-points, 5 steps): 23 s on 4 vCPUs (AMD EPYC).", "Our DFT code, r²SCAN+D4 single point with band energies (12 atoms, 24 k-points, bands at 49 k-points): 7 s on 16 vCPUs (AMD EPYC).", "Our DFT code, r²SCAN+D4 single point with band energies (12 atoms, 24 k-points, bands at 8 k-points): 19 s on 4 vCPUs (AMD EPYC).", "Together these used 7.7 vCPU-minutes."]}}